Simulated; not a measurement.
{"step": "Si2H6* + F* → SiH3SiH2* + HF*", "covered_by": "F*, 12 in the cell, or 12.3 a nm²", "face": "CsCl-type RuSi(110)", "about": "Part of a network of reactions for the thermal atomic layer deposition of RuSi on itself. The slab was cut from the crystal at rev-vdW-DF2's lattice (a = 2.931 Å), and is 6.3 Å thick, with its lowest 50% of atoms held and Ru and Si outermost. In rev-vdW-DF2 it had the lowest surface energy of 8 endings of 5 low-index faces that aren't polar, each in its smallest cell, at chemical potentials midway between those of the film's equilibria with its two neighbouring solids. In rev-vdW-DF2's tests of this slab with Cl, CO and an adatom, a finer k-mesh than the energies' moved an energy of adsorption by up to 0.03 eV (1.5%), a wider cell (where the site was the same) by 0.02 eV (1.1%), and more held layers by 0.04 eV (2.2%), where the percentages are of those energies' mean size. The film is taken to be this form of the crystal, though it may grow in another, or be amorphous.", "method": "Plane-wave PAW DFT in our DFT code. rev-vdW-DF2 made the structures and vibrations, from starts that learned potentials proposed, and r²SCAN+rVV10, optB88-vdW and RPBE are single points on those structures. optB88-vdW is close kin to rev-vdW-DF2, so their agreement shows little. RPBE has no dispersion, so it binds large fragments too weakly, to the slab and to each other. A star marks what is adsorbed. Energies are electronic, with no zero-point energy unless they say so. PET-MAD ran with D3 dispersion. The slab is Ru32Si32, with its lowest 32 atoms held, in a cell of 0.97 nm² by 22.5 Å, with a dipole correction. Its k-mesh is 2×2 shifted for structures and 3×3 for energies, which are extrapolated from a Gaussian smearing of 0.2 eV. Each energy had a search for lower electronic states. rev-vdW-DF2's also tested for a magnet, and the other methods have spin only where it found one. In a bond or a structure the slab's atoms are marked (s) and the layer's (l), and z is from the slab's highest atom under the layer alone. Atoms count as bonded within 1.22 times the sum of their covalent radii plus 0.1 Å, and hollows of different stacking aren't told apart. Wavenumbers are with the slab held still, so by the reduced mass the stretch of a bond to one of its atoms is too low, by up to about half where that atom is much the lighter. The layer is held still too, so the stretch of a heavy atom's bond to one of its light atoms can be several times too low. The layer's copies are spectators, and whatever the equation names is added to them. Every structure has that same count, which stay whole on the slab but are arranged anew, and its energy is taken against the layer alone, as its own search arranged it, which needn't be the lowest way. What is added can squeeze the spectators into the rest of a small cell, which can cost more than on a wide face at this coverage. Only a metal atom that is added, bare or in a complex, may bond to spectators, and not if one of its ligands is their like. Any other bond to one counts as another species, and so as another step. Whether such a layer would form, or last at a process's temperature, isn't tested here. Each reactant and product is at its lowest found, in a cell of its own with the whole layer. But Si2H6* was sought by landing the free molecule, so a lower form may lie behind a barrier. A path may pass through such a form, and the values still count from the given one.", "the_layer_alone_in_rev-vdW-DF2": {"copies_by_their_bonds": {"F to 1 Si": 10, "F to 1 Ru and 1 Si": 2}, "it_rebuilds_the_face": "It moves atoms of the slab by up to about 1.7 Å."}, "search": "The learned potential PET-MAD began 36 scans and 80 guesses with the bonds half made, tried tops in 112 further arrangements of the spectators, and refined the lowest. DFT tried 1 of its lowest paths, and a lower one may exist. Moves between sites, of the spectators too, are taken to be faster than the step.", "known_errors": ["Against 15 barriers of small molecules on Ru, Rh, Ir and NiAl, derived from measurements (three are those of functionals that match molecular beams, one of them RPBE), the mean absolute error was 0.41 eV (46% of the mean size) in rev-vdW-DF2, 0.50 (55%) in r²SCAN+rVV10, 0.35 (39%) in optB88-vdW and 0.16 (18%) in RPBE. On average rev-vdW-DF2 put the 7 from the gas 0.56 eV (77%) too low, the 5 splittings on the surface 0.29 eV (31%) too low and the 3 recombinations 0.28 eV (22%) too high. In rev-vdW-DF2, 29 differences between them of over 0.2 eV (0.87 on average) were 58% off, and 86% had the right sign. So rev-vdW-DF2 missed our pass mark (0.2 eV and 25%, with differences under 50% off and 85% right in sign). RPBE met it. Trends between faces are barely tested. No measured case had a halogen, a precursor or a large ligand, or was on Mo or a silicide.", "That check is of clean faces. Among spectators only two values were checked, water's binding among O on Ru and CO's barrier to burning among O on Rh (with 0.44 of a layer, against the measured 0.5), and the mean absolute error was 0.18 eV (20% of the mean size) in rev-vdW-DF2, 0.33 (37%) in r²SCAN+rVV10, 0.18 (21%) in optB88-vdW and 0.27 (30%) in RPBE. These are too few for a pass.", "A lower arrangement may exist. A fragment that is no step's reactant has seldom had such a start.", "Of 161 random states and tops on covered faces, a search twice as long from another seed found one lower by over 0.1 eV for 29 (18%), by 1.12 eV at most, and only a higher one for 25. It found one for 1 of the 2 that had none.", "In 14 random cases with no spin in the narrower cells, VASP's r²SCAN+rVV10 gave the saddles' heights over their two ends within 0.008 eV of this program's on average (1.0% of their mean size), and 0.04 eV at worst."], "outcome": "On the lowest proposed path DFT couldn't converge this step's saddle, so the barrier is only an estimate, which may be too high or too low. The top is no stationary point: DFT relaxed it with its reacting coordinates held where PET-MAD's path was highest, and with springs on any other bond within the adsorbate that was about to part. ", "top_above_the_reactants_eV": {"clean": {"rev-vdW-DF2": 1.36, "r²SCAN+rVV10": 1.5, "optB88-vdW": 1.5, "RPBE": 1.48}}, "top_above_the_products_eV": {"clean": {"rev-vdW-DF2": 0.39, "r²SCAN+rVV10": 0.4, "optB88-vdW": 0.41, "RPBE": 0.67}}, "reaction_energy_eV": {"covered": {"rev-vdW-DF2": -0.09, "r²SCAN+rVV10": -0.69, "optB88-vdW": 0.53, "RPBE": 1.05, "range": "1.74 eV, 295% of their mean size (1.22 eV without RPBE)", "signs": "differ"}}, "in_rev-vdW-DF2": {"apart": {"Si2H6*": "no bond to the slab", "F*": "F to 1 Ru and 1 Si", "HF*": "no bond to the slab", "SiH3SiH2*": "Si to 2 Ru and 1 Si (×2); H to 1 Ru"}, "at_the_top": {"bonds_to_the_slab_Å": {"H3–Ru(s)": [1.79], "Si5–Ru(s)": [2.64], "H7–Ru(s)": [1.98], "F9–Ru(s)": [2.12]}, "own_bonds_Å": {"Si1–H2": 1.48, "Si1–H3": 1.61, "Si1–H4": 1.48, "Si1–Si5": 2.35, "Si5–H6": 1.49, "Si5–H7": 1.89, "Si5–H8": 1.49, "H7–F9": 1.24}, "bader_charge_e": 0.08, "bader_charges_e": {"Si1": 1.8, "H2": -0.6, "H3": -0.51, "H4": -0.59, "Si5": 1.58, "H6": -0.61, "H7": 0.22, "H8": -0.6, "F9": -0.61}, "work_function_eV": {"the_layer_alone": 6.86, "with_it": 6.36}, "wavenumbers_cm-1": "1001i 127 143 164 171 188 218 284 403 418 450 489 543 627 651 699 709 772 904 930 937 1048 1747 2156 2172 2191 2221", "to_the_nearest_spectators_Å": ["F9–F(l) 2.45", "F9–F(l) 2.68", "Si1–F(l) 2.75"]}}, "notes": ["Si2H6* is bound differently on the clean face (Si to 2 Ru (×2); H to 1 Ru (×2)), so the two faces' values are of unlike states."], "doubts": ["Some of these results are doubtful; see the notes after them."], "notes_on_the_results": {"doubts": ["Si2H6*, with the layer, moves an atom of the slab by about 2.19 Å, so it doesn't simply lie on the face as that was cut.", "In rev-vdW-DF2 1 of 5 starts of Si2H6* didn't stay as they were. The lowest of those moved an atom of the surface by 2.3 Å, 0.16 eV above the given state.", "On PET-MAD 45 of 112 starts of Si2H6* broke up, so it may split where it reaches the slab, as most of those starts put it in a ready hole in the layer. Its state is only the lowest that stayed whole.", "On PET-MAD 32 of 40 starts of Si2H6* on the clean face broke up, so it may split as it lands. Its state is only the lowest that stayed whole.", "F*, with the layer, moves an atom of the slab by about 2.26 Å, so it doesn't simply lie on the face as that was cut.", "HF*, with the layer, moves an atom of the slab by about 2.22 Å, so it doesn't simply lie on the face as that was cut.", "SiH3SiH2*, with the layer, moves an atom of the slab by about 2.19 Å, so it doesn't simply lie on the face as that was cut.", "SiH3SiH2* has a pose 0.89 eV lower in rev-vdW-DF2 that counts as broken, though its Si–H distance is only 2.17 Å, so its energy depends on where a bond is taken to end.", "In rev-vdW-DF2 5 of 6 starts of SiH3SiH2* didn't stay as they were. The lowest of those became SiH2SiH2* + H*, 0.89 eV below the given state, which may be short-lived.", "SiH3SiH2* on the clean face is 0.63 eV higher in rev-vdW-DF2 in the lowest pose found with no bond past the usual limit.", "In rev-vdW-DF2 1 of 6 starts of SiH3SiH2* on the clean face didn't stay as they were. The lowest of those became SiH2SiH2* + H*, 0.37 eV above the given state, which may be short-lived.", "The top, with the layer, moves an atom of the slab by about 2.28 Å, so it doesn't simply lie on the face as that was cut."]}, "run_times": ["a search for a fragment's layers with the learned potential PET-MAD (84 atoms): 1,757 s on 16 vCPUs (AMD EPYC).", "anneals by molecular dynamics, and relaxations with a learned potential, and not DFT (76 atoms): 115 s on one shared H100.", "relaxations with a learned potential, and not DFT (76 atoms): 3 s on one shared H100.", "rev-vdW-DF2 relaxation of a slab in our DFT code, 5 runs (76 atoms): 64 to 132 s each on 16 vCPUs (AMD EPYC, Intel Xeon).", "rev-vdW-DF2 single point on a slab in our DFT code, with a search for lower electronic states, 5 runs (76 to 85 atoms): 14 to 380 s each on 16 vCPUs (AMD EPYC, Intel Xeon).", "a search for a fragment's poses with the learned potential PET-MAD (72 atoms): 243 s on 16 vCPUs (AMD EPYC).", "a search for a step's saddles with the learned potential PET-MAD, 2 runs (73 to 85 atoms): 1,160 to 2,499 s each on 16 vCPUs (AMD EPYC).", "a search for a fragment's poses among spectators with the learned potential PET-MAD (84 atoms): 1,429 s on 16 vCPUs (AMD EPYC).", "rev-vdW-DF2 search for a saddle and its ends in our DFT code, with the learned potential PET-MAD choosing the steps (85 atoms): 933 s on 16 vCPUs (AMD EPYC).", "r²SCAN+rVV10 single point on a slab in our DFT code, with a search for lower electronic states, 3 runs (76 to 85 atoms): 126 to 199 s each on 16 vCPUs (AMD EPYC, Intel Xeon).", "optB88-vdW single point on a slab in our DFT code, with a search for lower electronic states, 3 runs (76 to 85 atoms): 39 to 86 s each on 16 vCPUs (AMD EPYC, Intel Xeon).", "RPBE single point on a slab in our DFT code, with a search for lower electronic states, 3 runs (76 to 85 atoms): 33 to 89 s each on 16 vCPUs (AMD EPYC, Intel Xeon).", "rev-vdW-DF2 force constants of an adsorbate by finite differences in our DFT code, 2 runs (85 atoms): 269 to 294 s each on 16 vCPUs (AMD EPYC, Intel Xeon)."]}